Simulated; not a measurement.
{"formula": "BaYAuTe2Se", "space_group": "Cmcm", "property": "band gap under pressure", "method": {"name": "r²SCAN+rVV10, from cells of slightly less and more volume with the shape and atoms relaxed, at 0 K", "program": "dft", "known_error": "In our tests of r²SCAN on nine mostly stiff crystals without moments, the gap's dE/d ln V was on average 1.0 eV from the measured one and its dE/dP 7 meV per GPa, though a soft crystal's error per GPa can be many times that."}, "notes": ["The slopes leave out spin–orbit coupling, which can change them.", "The remaining notes are on the crystal's structure and ground state.", "Without spin–orbit coupling, a narrow gap in r²SCAN+rVV10 of a compound of Sb, Te, Hg or Tl can be too wide as well as too narrow.", "With spin–orbit coupling a gap in r²SCAN+rVV10 is usually too narrow, so it needn't be nearer the real one than the gap without."], "caution": "Some of these results are doubtful; see the notes after them.", "structure": {"cell": {"a": 4.404, "b": 14.758, "c": 10.931}, "sites": [["Ba", "4c", 0, 0.2613, 0.25], ["Y", "4a", 0, 0, 0], ["Au", "4c", 0, 0.5304, 0.25], ["Te", "8f", 0, 0.3569, 0.5513], ["Se", "4c", 0, 0.9268, 0.25]], "relaxed_in": "r²SCAN+rVV10", "starting_structure": "a calculated one from the Open Quantum Materials Database"}, "values": {"gap_slope_with_pressure_meV_per_GPa": -48.4, "gap_slope_with_log_volume_eV": 2.31, "least_direct_gap_slope_with_log_volume_eV": 1.5, "hydrostatic_bulk_modulus_GPa": 47.8}, "ground_state": {"method": "r²SCAN+rVV10", "program": "dft", "energy_above_hull_meV_per_atom": 39, "band_gap_eV": 0.97, "band_gap_with_spin_orbit_eV": 0.85, "magnetic_order": "none"}, "notes_on_the_results": {"notes": ["With 2% less and more volume (steps of 0.02 in ln V), and the shape and atoms relaxed, the pressure changes by +1.00 and −0.91 GPa, which is a bulk modulus of 47.8 GPa. Each 1% of volume changes a by 0.32%, b by 0.40% and c by 0.28%.", "The r²SCAN+rVV10 gap changes by −48 meV when squeezed and by +44 meV when stretched, so dE/d ln V is 2.31 eV and dE/dP is −48.4 meV per GPa.", "The least direct gap changes by −33 meV when squeezed and by +27 meV when stretched, so its dE/d ln V is 1.50 eV and its dE/dP is −31.3 meV per GPa.", "Its elastic constants didn't settle whether the structure is mechanically stable, and these results are for it with its symmetry kept."]}, "run_times": {"this_property": ["r²SCAN+rVV10 relaxation in a fixed cell, 6 runs (12 atoms, 120 k-points): from 10 s (1 step) to 21 s (5 steps) on 16 vCPUs (AMD EPYC), summing to 1.7 min.", "r²SCAN+rVV10 single point with band energies, 3 runs (12 atoms, bands at 54 k-points): from 10 s to 13 s (both of those: 80 k-points) on 16 vCPUs (AMD EPYC), summing to 33 s.", "Together these used 35 vCPU-minutes."]}}